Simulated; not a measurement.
{"formula": "Y6CuSb2", "space_group": "P-62m", "property": "plasma frequency and Fermi velocity", "method": {"name": "r²SCAN+rVV10", "program": "The DFT code and BoltzTraP2 26.3.1", "known_error": "In our tests on 28 metals, its plasma frequencies missed the measured ones by 13% in the median and were mostly too high, most of all in the magnets Fe and FeSn, at 1.7 and 2.6 times the measured."}, "notes": ["BoltzTraP2 interpolated the bands from 90 irreducible k-points. The sums over the Fermi surface are at 300 K, without spin–orbit coupling. The plasma frequency is Drude's, unscreened. All electrons are taken to have one mean free path λ, which isn't calculated. Correlations that make electrons heavier are left out.", "These are the figures of the magnetic order that is given, and can change much with that order.", "The remaining notes are on the crystal's structure and ground state.", "r²SCAN+rVV10 can give a metal moments that are too large, or that the real one lacks, and can choose the wrong order."], "values": {"plasma_frequency_eV": 2.21, "rms_fermi_velocity_1e5_m_per_s": 2.78, "resistivity_times_mean_free_path_1e-16_ohm_m2": 30.6, "lowest_plasma_frequency_eV": 1.51, "highest_plasma_frequency_eV": 3.18, "resistivity_times_mean_free_path_along_best_axis_1e-16_ohm_m2": 15.0, "resistivity_times_mean_free_path_along_worst_axis_1e-16_ohm_m2": 63.7, "spin_polarisation_of_current_percent": 68}, "structure": {"cell": {"a": 8.262, "c": 4.138}, "sites": [["Y", "3f", 0.4084, 0, 0], ["Y", "3g", 0.7591, 0, 0.5], ["Cu", "1a", 0, 0, 0], ["Sb", "2d", "1/3", "2/3", 0.5]], "relaxed_in": "r²SCAN+rVV10", "starting_structure": "a calculated one from the Alexandria database"}, "ground_state": {"method": "r²SCAN+rVV10", "program": "dft", "energy_above_hull_meV_per_atom": 0, "magnetic_order": "ferromagnetic"}, "notes_on_the_results": {"notes": ["The plasma frequency is 1.51 eV in the ab plane and 3.18 along c, with a root mean square of 2.21.", "The resistivity times λ is 63.7 × 10⁻¹⁶ Ω m² in the ab plane and 15.0 along c, with a harmonic mean of 30.6.", "The mean plasma frequency is 2.03 eV for the majority spin and 0.88 eV for the minority spin, which add in squares. In these sums the two spins have 0.42 and 0.24 states per eV and atom, with root-mean-square velocities of 3.20 and 1.84 × 10⁵ m/s. With one relaxation time, the current's spin polarisation is 68%, in favour of the majority spin."]}, "run_times": {"this_property": ["r²SCAN+rVV10 single point with band energies, 3 runs (9 atoms, 432 k-points, spin-polarised): from 23 s (bands at 42 k-points) to 37 s (bands at 320 k-points) on 16 vCPUs (AMD EPYC), summing to 86 s.", "BoltzTraP2, band interpolation and Boltzmann transport, 2 runs (9 atoms): 4 s (13 bands, 42 irreducible k-points) and 4 s (14 bands, 90 irreducible k-points) on 4 vCPUs (AMD EPYC).", "Together these used 23 vCPU-minutes."]}}